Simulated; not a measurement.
{"material": "C2/m TaTe₂(20-1) on Fm-3m Co(110)", "family": "joints between two conductors", "design": {"substrate": "Co Fm-3m", "film": "TaTe2", "fit": 1}, "method": "One abrupt interface between two stoichiometric slabs in vacuum, at 0 K, with the film strained to the substrate. Indices are on the axes of each space group's standard setting. Each crystal was relaxed beforehand in r²SCAN+rVV10 in VASP. The learned potential PET-MAD ranked its faces and endings, and with D3 chose the arrangement, and but for magnetic metals and some other magnets set the film's thinning and inner displacements and each slab's far face, which DFT holds as they are. r²SCAN+rVV10 in our DFT code (PAW, 480 eV, dipole correction) relaxed up to 6 Å on each side of the interface, and the same atoms of each slab alone, for up to three pairs of endings. The values are those of the pair with the highest work of separation less the cost of its two cuts, which is the potential's less what the bare slabs gain in DFT.", "check_against_measurements": {"summary": "The works were compared with published values for 30 pairs. The 6 pairs of solid elements, whose values rest on estimated surface energies, were 0.27 J/m² off (root mean square), but the 24 of a metal on a carbide, nitride or boride, mostly measured as liquid drops and then raised by 28% (the median by which the solid metals' calculated surface energies exceed their liquids' measured surface tensions), were 1.3 J/m² too high on average, and their differences hardly beat predicting none (1.15 against 1.26 J/m²). The work functions of 41 faces, nearly all of elements, were 0.31 eV off, and 0.11 eV too low on average. Works between other compounds, and the distance, are unchecked. About a fifth of the library was added after this comparison: most of its magnets, ordered alloys and semimetals, every crystal of over 24 atoms, and those with Pr, Nd or a noble gas.", "properties": {"work of separation": {"bar": "missed, with an error in a change of 1.18 J/m², against a bar of 0.45 and 1.44 for predicting no change", "least_change_taken_as_resolved": "1.45 J/m²"}, "contact potential": {"bar": "missed, with an error in a change of 0.41 eV, against a bar of 0.30 and 0.82 for predicting no change", "least_change_taken_as_resolved": "0.45 eV"}}}, "warnings": ["Nothing tests how far the two crystals would react in time, or whether this interface could be grown. Other faces, endings or oxygen contents can give very different values."], "substrate": {"formula": "Co", "space_group": "Fm-3m", "lattice_lengths_A": [3.502, 3.502, 3.502], "face": "(110)", "cells_in_the_ending": 1, "outer_planes_before_relaxing": "Co, Co at 1.2 Å, Co at 2.5 Å", "bare_work_function_eV": 4.58}, "film": {"formula": "TaTe2", "space_group": "C2/m", "lattice_lengths_A": [14.91, 3.671, 9.456], "face": "(20-1)", "cells_in_the_ending": 1, "outer_planes_before_relaxing": "Te₂, Te at 0.6 Å, Ta₃ at 2.0 Å", "on_the_relaxed_bare_face": "each element's outermost atom lies at a depth of 0.0 Å for Te and 2.0 Å for Ta", "note": "The lattice lengths are the unstrained crystal's, and the bare levels the strained film's.", "bare_work_function_eV": 4.79}, "fit": "2 cells of TaTe₂(20-1) on 8 of Co(110), with [010] along [001], in 69.4 Å² and 116 atoms; the film is strained by +2.4% and −4.6% in the plane and +1.6% along its normal", "values": {"work_of_separation_J_per_m2": 1.41, "shortest_distance_across_A": 2.44, "contact_potential_eV": 0.2}, "standard_errors": {}, "definitions": {"work_of_separation_J_per_m2": "The energy to part the interface into two relaxed slabs, with the film still strained.", "shortest_distance_across_A": "The shortest distance between an atom of the substrate and one of the film.", "contact_potential_eV": "The film's work function less the substrate's, on the bare faces that join."}, "search": ["the learned potential PET-MAD, with D3's dispersion, relaxed 32 placings, and has a work of separation of 2.13 J/m² for this one", "TaTe₂ ends, before relaxing and in one cell of its face, in Te₂, Te at 0.6 Å, Ta₃ at 2.0 Å", "the potential has no spin, and was given Ni in place of Co", "in the search, ferromagnetic Co kept its bulk's structure throughout"], "other_endings": [], "bonding": "shortest distance across 2.44 Å (Te–Co, the film's atom first); contacts within 1.17 times their covalent radii and 0.7 Å of both atoms' shortest: Te–Co 18.7 per nm² at 2.44–3.07 Å", "structure": {"cell_A": [[0.0, 3.502, 0.0], [-19.812, 0.0, 0.0], [0.0, 0.0, 38.4]], "symbols": "Co Co Co Co Co Co Co Co Co Co Co Co Co Co Co Co Co Co Co Co Co Co Co Co Co Co Co Co Co Co Co Co Co Co Co Co Co Co Co Co Co Co Co Co Co Co Co Co Co Co Co Co Co Co Co Co Co Co Co Co Co Co Co Co Co Co Co Co Co Co Co Co Co Co Co Co Co Co Co Co Te Te Te Ta Ta Ta Te Te Te Te Te Te Ta Ta Ta Te Te Te Te Te Te Ta Ta Ta Te Te Te Te Te Te Ta Ta Ta Te Te Te", "substrate_atoms": 80, "positions_from_the_learned_potential_A": [[-16.1, 1.75, 7.26], [-17.34, 0.0, 8.5], [-16.1, 1.75, 9.74], [-17.34, 0.0, 10.98], [-16.1, 1.75, 12.22], [-17.34, 0.0, 13.46], [-16.1, 1.75, 14.69], [-17.34, 0.0, 15.93], [-16.1, 1.75, 17.17], [-17.34, 0.0, 18.41], [-13.62, 1.75, 7.26], [-14.86, 0.0, 8.5], [-13.62, 1.75, 9.74], [-14.86, 0.0, 10.98], [-13.62, 1.75, 12.22], [-14.86, 0.0, 13.46], [-13.62, 1.75, 14.69], [-14.86, 0.0, 15.93], [-13.62, 1.75, 17.17], [-14.86, 0.0, 18.41], [-11.14, 1.75, 7.26], [-12.38, 0.0, 8.5], [-11.14, 1.75, 9.74], [-12.38, 0.0, 10.98], [-11.14, 1.75, 12.22], [-12.38, 0.0, 13.46], [-11.14, 1.75, 14.69], [-12.38, 0.0, 15.93], [-11.14, 1.75, 17.17], [-12.38, 0.0, 18.41], [-8.67, 1.75, 7.26], [-9.91, 0.0, 8.5], [-8.67, 1.75, 9.74], [-9.91, 0.0, 10.98], [-8.67, 1.75, 12.22], [-9.91, 0.0, 13.46], [-8.67, 1.75, 14.69], [-9.91, 0.0, 15.93], [-8.67, 1.75, 17.17], [-9.91, 0.0, 18.41], [-6.19, 1.75, 7.26], [-7.43, 0.0, 8.5], [-6.19, 1.75, 9.74], [-7.43, 0.0, 10.98], [-6.19, 1.75, 12.22], [-7.43, 0.0, 13.46], [-6.19, 1.75, 14.69], [-7.43, 0.0, 15.93], [-6.19, 1.75, 17.17], [-7.43, 0.0, 18.41], [-3.71, 1.75, 7.26], [-4.95, 0.0, 8.5], [-3.71, 1.75, 9.74], [-4.95, 0.0, 10.98], [-3.71, 1.75, 12.22], [-4.95, 0.0, 13.46], [-3.71, 1.75, 14.69], [-4.95, 0.0, 15.93], [-3.71, 1.75, 17.17], [-4.95, 0.0, 18.41], [-1.24, 1.75, 7.26], [-2.48, 0.0, 8.5], [-1.24, 1.75, 9.74], [-2.48, 0.0, 10.98], [-1.24, 1.75, 12.22], [-2.48, 0.0, 13.46], [-1.24, 1.75, 14.69], [-2.48, 0.0, 15.93], [-1.24, 1.75, 17.17], [-2.48, 0.0, 18.41], [-18.57, 1.75, 7.26], [0.0, 0.0, 8.5], [-18.57, 1.75, 9.74], [0.0, 0.0, 10.98], [-18.57, 1.75, 12.22], [0.0, 0.0, 13.46], [-18.57, 1.75, 14.69], [0.0, 0.0, 15.93], [-18.57, 1.75, 17.17], [0.0, 0.0, 18.41], [-8.32, 0.0, 31.14], [-11.45, 1.75, 31.1], [-14.86, 0.01, 30.63], [-7.56, 1.75, 29.19], [-10.42, 0.0, 29.14], [-13.23, 1.76, 29.1], [-15.84, 1.76, 27.69], [-9.36, 1.76, 27.2], [-12.49, 0.01, 27.14], [-14.69, 0.0, 24.32], [-8.11, 0.01, 24.26], [-11.44, 1.76, 23.7], [-14.07, 1.75, 22.31], [-16.65, 0.0, 22.32], [-9.85, 0.01, 22.16], [-12.41, 0.0, 20.84], [-15.68, 1.75, 20.09], [-9.14, 1.76, 20.09], [-18.22, 1.76, 31.14], [-1.54, 0.0, 31.1], [-4.95, 1.76, 30.63], [-17.47, 0.0, 29.19], [-0.51, 1.75, 29.14], [-3.32, 0.01, 29.1], [-5.94, 0.01, 27.69], [-19.27, 0.01, 27.2], [-2.58, 1.76, 27.14], [-4.9, 1.75, 24.02], [-17.8, 1.75, 24.24], [-1.53, 0.0, 23.7], [-3.98, 3.5, 22.11], [-7.28, 1.76, 22.29], [-19.67, 1.75, 22.32], [-2.33, 1.75, 20.46], [-6.1, 0.01, 20.48], [-18.77, 0.0, 20.5]], "relaxed_positions_A": [[-16.1, 1.75, 7.26], [-17.34, 0.0, 8.5], [-16.1, 1.75, 9.74], [-17.34, 0.0, 10.98], [-16.1, 1.75, 12.22], [-17.33, -0.0, 13.48], [-16.1, 1.75, 14.74], [-17.34, -0.0, 15.99], [-16.1, 1.75, 17.24], [-17.35, -0.0, 18.47], [-13.62, 1.75, 7.26], [-14.86, 0.0, 8.5], [-13.62, 1.75, 9.74], [-14.86, 0.0, 10.98], [-13.62, 1.75, 12.22], [-14.86, -0.0, 13.47], [-13.63, 1.75, 14.71], [-14.86, -0.0, 15.96], [-13.63, 1.75, 17.18], [-14.8, -0.0, 18.39], [-11.14, 1.75, 7.26], [-12.38, 0.0, 8.5], [-11.14, 1.75, 9.74], [-12.38, 0.0, 10.98], [-11.14, 1.75, 12.22], [-12.39, -0.0, 13.45], [-11.15, 1.75, 14.69], [-12.39, -0.0, 15.91], [-11.17, 1.75, 17.17], [-12.33, -0.0, 18.3], [-8.67, 1.75, 7.26], [-9.91, 0.0, 8.5], [-8.67, 1.75, 9.74], [-9.91, 0.0, 10.98], [-8.67, 1.75, 12.22], [-9.91, -0.0, 13.45], [-8.68, 1.75, 14.69], [-9.92, -0.0, 15.93], [-8.66, 1.75, 17.15], [-9.89, -0.0, 18.35], [-6.19, 1.75, 7.26], [-7.43, 0.0, 8.5], [-6.19, 1.75, 9.74], [-7.43, 0.0, 10.98], [-6.19, 1.75, 12.22], [-7.43, -0.0, 13.44], [-6.19, 1.75, 14.68], [-7.44, -0.0, 15.88], [-6.2, 1.75, 17.14], [-7.45, -0.0, 18.25], [-3.71, 1.75, 7.26], [-4.95, 0.0, 8.5], [-3.71, 1.75, 9.74], [-4.95, 0.0, 10.98], [-3.71, 1.75, 12.22], [-4.95, 0.0, 13.45], [-3.71, 1.75, 14.71], [-4.94, 0.0, 15.9], [-3.73, 1.75, 17.21], [-4.97, 0.0, 18.26], [-1.24, 1.75, 7.26], [-2.48, 0.0, 8.5], [-1.24, 1.75, 9.74], [-2.48, 0.0, 10.98], [-1.24, 1.75, 12.22], [-2.48, 0.0, 13.46], [-1.24, 1.75, 14.68], [-2.48, 0.0, 15.95], [-1.24, 1.75, 17.14], [-2.54, 0.0, 18.4], [-18.57, 1.75, 7.26], [0.0, 0.0, 8.5], [-18.57, 1.75, 9.74], [0.0, 0.0, 10.98], [-18.57, 1.75, 12.22], [0.0, -0.0, 13.43], [-18.57, 1.75, 14.7], [0.01, -0.0, 15.86], [-18.56, 1.75, 17.16], [-0.09, -0.0, 18.18], [-8.64, -0.0, 31.31], [-11.77, 1.75, 31.27], [-15.18, -0.0, 30.81], [-7.89, 1.75, 29.37], [-10.74, -0.0, 29.32], [-13.55, 1.75, 29.28], [-16.17, 1.75, 27.87], [-9.69, 1.75, 27.38], [-12.81, 0.0, 27.32], [-15.15, -0.0, 24.37], [-8.54, -0.0, 24.33], [-11.91, 1.75, 23.75], [-14.55, 1.75, 22.36], [-17.22, -0.0, 22.44], [-10.26, -0.0, 22.27], [-12.9, -0.0, 20.81], [-16.26, 1.75, 20.25], [-9.42, 1.75, 20.3], [-18.55, 1.75, 31.31], [-1.87, -0.0, 31.27], [-5.28, 1.75, 30.81], [-17.79, -0.0, 29.37], [-0.83, 1.75, 29.32], [-3.65, 0.0, 29.28], [-6.26, 0.0, 27.87], [-19.6, -0.0, 27.38], [-2.9, 1.75, 27.32], [-5.4, 1.75, 24.42], [-18.24, 1.75, 24.41], [-1.94, -0.0, 23.97], [-4.48, 3.5, 22.54], [-7.5, 1.75, 22.41], [-20.1, 1.75, 22.5], [-2.83, 1.75, 20.95], [-6.28, -0.0, 20.56], [-19.42, -0.0, 20.57]], "largest_force_eV_per_A": 0.072}, "run_times": ["structure search with the learned potential PET-MAD and D3 (116 atoms): 133 s on 16 vCPUs (AMD EPYC).", "r²SCAN+rVV10 relaxation of a slab in our DFT code (116 atoms): 2,281 s on 60 vCPUs (AMD EPYC).", "r²SCAN+rVV10 single point of a slab in our DFT code (116 atoms): 357 s on 60 vCPUs (AMD EPYC).", "r²SCAN+rVV10 relaxation of a slab in our DFT code, 2 runs (36 to 80 atoms): 59 to 678 s each on 16 vCPUs (Intel Xeon).", "r²SCAN+rVV10 single point of a slab in our DFT code, 2 runs (36 to 80 atoms): 34 to 120 s each on 16 vCPUs (Intel Xeon).", "r²SCAN+rVV10 relaxation of a slab in our DFT code, with no result as it stopped with an error, 2 runs: 1,259 to 1,636 s each on 16 vCPUs (Intel Xeon)."]}